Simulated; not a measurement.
{"material": "amorphous Hf₆₅Zr₃₅ oxynitride with 39% N", "family": "amorphous high-κ oxides", "design": {"base": "Hf", "second": "Zr", "second_percent": 35, "third": null, "third_percent": 0, "fourth": null, "fourth_percent": 0, "nitrogen": 39}, "nominal_atomic_percent": {"Hf": 24.31, "N": 24.41, "O": 38.18, "Zr": 13.09}, "method": "One cell of this glass, which learned potentials quenched from the melt and DFT then relaxed. One cell's values scatter about the glass's. Springs kept the hot anions from pairing. So fast a quench leaves more disorder than a real glass has, and the composition may really crystallise or unmix. VASP then calculated the cells in r²SCAN+rVV10 at one k-point, without spin. A cell counts as relaxed if no force is over 0.15 eV/Å. A learned potential proposes how the ions follow a strain or a field, and directions in which it slides are pinned. That can leave one cell's modulus a fifth too high. The moduli are Voigt's averages, an upper bound. Neighbours are counted within 1.32 times the cation's usual distance to its three nearest anions, and their means are over the cations. The mean bond length averages each kind of bond's median. The formation energy is from the elements' crystals and molecules, whose runs had their own cutoff and k-meshes, with no correction. The electrons' responses are plain r²SCAN's. The spectrum is of independent electrons on a finer mesh, with the empty bands raised by HSE06's shift. Tauc's line is fitted where α is 30,000 to 200,000 per cm, and no gap is given where it ends well below the cells' lowest transitions. The index is at 633 nm, from ε∞ in a finite field, with that spectrum's dispersion.", "check_against_measurements": {"summary": "Against measurements on dense films and bulk glasses of oxides and oxynitrides, this method's mean error, and its root-mean-square error in a change, were: density 1% low and 5% (45 cases); Young's modulus 18% low and 21% (29 cases); index 1% high and 3% (34 cases); dielectric constant κ 3% low and 37% (76 cases); Tauc gap 13% low and 23% (31 cases, and 1 with no value). Over amorphous materials of all sorts, they were 1% high and 2% for 50 bond lengths, and 1% high and 13% for 53 coordination numbers. No formation energy or thermal conductivity was compared.", "properties": {"density": {"bar": "met", "least_change_taken_as_resolved": "12%"}, "Young's modulus": {"bar": "missed, with an error in a change of 21% (23% among films), against a bar of 11% and 64% for predicting no change", "least_change_taken_as_resolved": "26%"}, "refractive index": {"bar": "missed, with an error in a change of 4.1% among films, against a bar of 3.5% and 19% for predicting no change", "least_change_taken_as_resolved": "7%"}, "dielectric constant κ": {"bar": "missed, with an error in a change of 37% (45% among films), against a bar of 15% and 90% for predicting no change", "least_change_taken_as_resolved": "57%"}, "Tauc gap": {"bar": "missed, with an error in a change of 23%, against a bar of 9% and 39% for predicting no change", "least_change_taken_as_resolved": "26%"}, "mean bond length": {"bar": "missed, with an error in a change of 2.7% among films, against a bar of 2% and 22% for predicting no change", "least_change_taken_as_resolved": "4%"}, "mean coordination number": {"bar": "missed, with an error in a change of 13% (15% among films), against a bar of 10% and 69% for predicting no change", "least_change_taken_as_resolved": "17%"}}}, "known_limit": "In the comparison with measurements, five of nine films with much La or Zr had a calculated κ of 1.6 to 1.8 times the measured one, though two of LaLuO₃ had a third too little. So a rise in κ that comes from adding either may not be real.", "atoms_in_the_cell": {"Hf": 24, "N": 24, "O": 38, "Zr": 13}, "density_g_per_cm3": 8.339, "youngs_modulus_gpa": 173.617, "mean_coordination": 6.054, "mean_bond_length_angstrom": 2.133, "formation_energy_ev_per_atom": -2.877, "static_dielectric_constant": 24.831, "refractive_index": 2.453, "tauc_gap_ev": 3.143, "bulk_modulus_gpa": 140.267, "shear_modulus_gpa": 67.1, "electronic_dielectric_constant": 5.64, "hse06_gap_between_levels_at_gamma_ev": 3.316, "failures": [], "structure_from_the_learned_potential": {"cubic_cell_side_angstrom": 10.857, "positions_angstrom": {"Hf": [[7.701, 0.479, 0.879], [5.978, 8.546, 0.262], [10.318, 2.416, 7.212], [6.299, 5.495, 2.642], [9.325, 5.367, 8.089], [3.253, 9.613, 5.8], [1.544, 1.423, 1.605], [3.594, 7.514, 3.323], [8.011, 0.061, 8.403], [7.067, 5.596, 10.388], [8.1, 2.828, 2.635], [8.906, 7.528, 4.98], [3.245, 9.791, 1.161], [1.369, 5.579, 9.109], [10.145, 3.602, 0.068], [8.154, 10.752, 4.847], [0.889, 7.017, 1.251], [9.725, 8.241, 9.344], [4.96, 0.465, 8.961], [5.146, 0.354, 3.221], [8.591, 7.829, 1.992], [5.481, 2.747, 0.433], [0.071, 0.484, 9.878], [3.357, 4.312, 3.14]], "N": [[6.236, 1.679, 2.013], [0.223, 3.985, 8.517], [4.616, 5.905, 4.054], [5.958, 3.955, 6.619], [8.64, 3.732, 7.034], [7.896, 6.375, 3.682], [6.625, 1.226, 10.117], [3.016, 4.501, 9.614], [0.85, 2.32, 10.726], [0.429, 9.513, 8.94], [1.66, 3.09, 2.954], [6.434, 1.186, 7.527], [0.907, 1.162, 8.076], [4.538, 4.43, 1.471], [3.616, 3.403, 5.026], [0.554, 0.46, 3.018], [2.208, 7.302, 10.351], [1.485, 10.533, 5.362], [6.939, 6.823, 1.145], [9.35, 0.547, 6.389], [7.653, 9.334, 1.137], [8.062, 6.847, 9.063], [1.737, 10.614, 0.108], [10.809, 6.843, 8.096]], "O": [[10.572, 7.464, 2.886], [2.027, 8.553, 7.188], [4.19, 9.613, 10.199], [7.207, 4.163, 1.206], [1.962, 8.67, 2.305], [0.405, 5.361, 0.142], [5.267, 10.035, 1.593], [0.579, 2.822, 5.482], [8.44, 0.872, 3.11], [10.636, 5.77, 5.123], [10.627, 8.512, 5.623], [4.422, 9.226, 4.061], [9.048, 3.368, 4.409], [9.967, 7.725, 0.448], [9.092, 10.401, 10.142], [5.373, 6.776, 9.881], [8.188, 6.349, 6.51], [9.081, 1.79, 8.836], [3.843, 1.895, 7.797], [2.498, 5.692, 7.028], [4.288, 7.704, 1.393], [9.029, 2.018, 0.826], [3.942, 10.033, 7.661], [9.066, 9.231, 3.688], [9.883, 4.064, 2.093], [2.23, 5.955, 2.477], [6.486, 9.446, 8.969], [8.851, 9.146, 7.774], [2.295, 7.864, 4.823], [3.311, 0.688, 2.366], [6.342, 0.802, 4.82], [6.647, 3.827, 3.777], [3.9, 1.748, 10.378], [3.834, 0.691, 5.025], [7.462, 8.85, 5.694], [5.312, 6.941, 6.842], [8.604, 4.324, 9.74], [5.952, 4.017, 9.674]], "Zr": [[4.347, 5.248, 6.101], [0.502, 9.446, 3.721], [7.181, 2.955, 8.382], [2.412, 9.038, 9.138], [6.882, 7.88, 7.559], [7.638, 4.567, 5.444], [10.831, 4.123, 3.896], [1.078, 6.911, 6.268], [3.859, 5.875, 0.006], [0.137, 10.161, 6.948], [2.338, 2.591, 9.15], [1.97, 1.649, 4.589], [5.034, 2.083, 6.112]]}}, "structure_relaxed_by_dft": {"cubic_cell_side_angstrom": 10.85, "positions_angstrom": {"Hf": [[7.696, 0.47, 0.895], [5.995, 8.54, 0.243], [10.274, 2.422, 7.199], [6.29, 5.49, 2.653], [9.319, 5.408, 8.066], [3.243, 9.611, 5.798], [1.563, 1.45, 1.635], [3.575, 7.492, 3.338], [7.993, 0.076, 8.384], [7.08, 5.597, 10.401], [8.103, 2.837, 2.61], [8.912, 7.514, 4.971], [3.28, 9.783, 1.194], [1.377, 5.574, 9.098], [10.157, 3.589, 0.014], [8.157, 10.729, 4.822], [0.902, 6.969, 1.274], [9.679, 8.29, 9.385], [4.937, 0.462, 8.975], [5.156, 0.37, 3.213], [8.613, 7.813, 1.978], [5.463, 2.746, 0.425], [0.103, 0.464, 9.899], [3.354, 4.31, 3.147]], "N": [[6.224, 1.713, 2.018], [0.201, 3.972, 8.559], [4.602, 5.877, 4.07], [5.949, 3.956, 6.62], [8.63, 3.761, 7.016], [7.892, 6.305, 3.715], [6.609, 1.239, 10.121], [3.039, 4.489, 9.573], [0.87, 2.28, 10.72], [0.428, 9.498, 8.93], [1.66, 3.077, 2.994], [6.417, 1.2, 7.529], [0.88, 1.151, 8.059], [4.522, 4.457, 1.46], [3.575, 3.376, 5.055], [0.555, 0.412, 2.971], [2.23, 7.267, 10.362], [1.484, 10.545, 5.35], [6.947, 6.825, 1.174], [9.324, 0.536, 6.386], [7.724, 9.289, 1.007], [8.063, 6.861, 9.068], [1.788, 10.557, 0.076], [10.813, 6.865, 8.12]], "O": [[10.557, 7.388, 2.922], [2.012, 8.573, 7.184], [4.224, 9.598, 10.233], [7.195, 4.164, 1.21], [1.95, 8.629, 2.271], [0.448, 5.318, 0.159], [5.362, 10.025, 1.612], [0.544, 2.856, 5.486], [8.39, 0.829, 3.038], [10.573, 5.772, 5.19], [10.61, 8.523, 5.611], [4.387, 9.229, 4.022], [9.043, 3.36, 4.382], [10.009, 7.69, 0.463], [9.104, 10.414, 10.102], [5.406, 6.791, 9.873], [8.172, 6.384, 6.515], [9.032, 1.818, 8.804], [3.824, 1.867, 7.786], [2.465, 5.681, 7.027], [4.292, 7.7, 1.419], [9.024, 2.023, 0.793], [3.92, 10.023, 7.68], [9.056, 9.201, 3.653], [9.884, 4.061, 2.062], [2.183, 5.919, 2.579], [6.466, 9.475, 8.939], [8.822, 9.141, 7.771], [2.258, 7.9, 4.81], [3.343, 0.698, 2.336], [6.361, 0.803, 4.814], [6.636, 3.809, 3.771], [3.889, 1.741, 10.374], [3.846, 0.686, 5.024], [7.45, 8.872, 5.665], [5.292, 6.953, 6.818], [8.604, 4.357, 9.726], [5.949, 4.042, 9.668]], "Zr": [[4.331, 5.232, 6.126], [0.519, 9.401, 3.714], [7.161, 2.985, 8.367], [2.424, 9.038, 9.172], [6.881, 7.888, 7.543], [7.631, 4.589, 5.419], [10.807, 4.164, 3.876], [1.065, 6.931, 6.291], [3.88, 5.868, 10.818], [0.147, 10.159, 6.954], [2.322, 2.588, 9.112], [1.978, 1.7, 4.655], [5.045, 2.053, 6.111]]}}, "run_times": ["melt and quench on the learned potential PET-MAD-S 1.6 (with VASP's single points, to correct its pressure), 6 runs (96 to 99 atoms): 5,816 to 9,244 s each on 4 vCPUs (AMD EPYC).", "r²SCAN+rVV10 relaxation in VASP, 6 runs (96 to 99 atoms): 482 to 1,111 s each on 16 vCPUs (AMD EPYC).", "r²SCAN response to a field in VASP, 4 runs (99 atoms): 1,051 to 2,185 s each on 16 vCPUs (AMD EPYC, Intel Xeon).", "r²SCAN+rVV10 force constants in VASP, 4 runs (99 atoms): 719 to 948 s each on 16 vCPUs (AMD EPYC, Intel Xeon).", "r²SCAN+rVV10 elastic constants in VASP, 6 runs (96 to 99 atoms): 870 to 1,557 s each on 16 vCPUs (AMD EPYC, Intel Xeon).", "HSE06 levels in VASP, 4 runs (99 atoms): 252 to 397 s each on 16 vCPUs (AMD EPYC, Intel Xeon).", "r²SCAN optical spectrum in VASP, 4 runs (99 atoms): 683 to 899 s each on 16 vCPUs (AMD EPYC, Intel Xeon)."]}